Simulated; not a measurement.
{"material": "amorphous Si₀.₆Ge₀.₄O₂ on GaN", "family": "amorphous insulators on GaN and silicon carbide", "design": {"channel": "GaN", "host": "Si", "guest": "Ge", "share": 0.4, "nitrogen": 0}, "what": "one periodic stack of amorphous Si₀.₆Ge₀.₄O₂ and GaN(0001), with two interfaces", "formula": "Ga120Ge16H18N120O89Si24", "method": "Quenched from the melt with the learned potential PET-MAD, and partly relaxed in r²SCAN with the channel's inner planes held. The barriers use this stack's line-up, HSE06 edges for the channel, and dielectric-dependent PBE0 edges for the vibrating glass. The channel is two mirrored halves, whose backs are capped with hydrogen and face each other across a gap.", "check_against_measurements": {"summary": "Barriers for holes were compared with 18 photoemission values from three groups, mostly of simple oxides on GaN. A change of insulator within one group's values was 0.63 eV off, against 1.03 eV for predicting no change, but among the metal oxides alone it was hardly better than predicting no change. Barriers for electrons failed the same check (1.6 eV off, no better than no change), and oxynitrides, the interface's own dipole and the other properties are unchecked.", "properties": {"barrier for holes": {"bar": "missed, with an error in a change of 0.63 eV, where 0.5 was allowed and predicting no change gives 1.03", "least_change_taken_as_resolved": "0.65 eV"}}, "failed": {"barrier for electrons": "an error in a change of 1.63 eV, against a bar of 0.50 and 1.60 for predicting no change"}}, "known_limit": "Against 12 measured cases on GaN and SiC, ten of this method's conduction edges were within about 0.8 eV, as often high as low. MgO's was about 3 eV too low, and that of an oxide of Al and Ti 1.5 eV too high. So a change in the barrier for electrons between insulators was no better than predicting none.", "caveats": ["By our own rule, a cell is partly crystallised if its cations' strongest Bragg peak is over half a perfect crystal's. Glassy ones have 0.15 to 0.4 of it, and some lie between.", "The hybrid's gaps of these glasses can miss those of real films by about 2 eV either way. Silica's is 9.9 eV against a measured 8.9 (Afanas'ev and Stesmans, 2000), and MgO's barriers on GaN are 2.3 eV for holes and 0.1 for electrons, against a measured 1.2 and 2.8 (Supardan and colleagues, 2019)."], "against_photoemission": "This very pair wasn't compared. In the check's SiO₂ on GaN, the barrier for holes is within 0.1 eV of the median of 2 series of measurements (whose values span 1.2 eV). This design may miss by another amount.", "quench_ps": 13.8, "partly_crystallised": false, "strongest_bragg_peak_of_the_cations": 0.168, "barriers_ev": {"electrons": 2.33, "holes": 3.058}, "r2scan_gap_at_one_k_point_ev": 2.391, "largest_force_left_ev_angstrom": 0.137, "structure_from_learned_potential": {"lattice_angstrom": [[9.567, 5.524, 0.0], [-9.567, 5.524, 0.0], [0.0, 0.0, 47.555]], "sites_fractional": [["Ga", 0.0049, 0.5019, 0.5851], ["Ga", 0.1732, 0.8416, 0.5903], ["Ga", 0.0039, 0.9964, 0.5891], ["Ga", 0.1684, 0.3325, 0.5906], ["Ga", 0.3193, 0.6606, 0.5883], ["Ga", 0.3306, 0.1685, 0.589], ["Ga", 0.4998, 0.5106, 0.5896], ["Ga", 0.6646, 0.8383, 0.5877], ["Ga", 0.4919, 0.9999, 0.5914], ["Ga", 0.6638, 0.329, 0.5926], ["Ga", 0.828, 0.6645, 0.5913], ["Ga", 0.8335, 0.1707, 0.5928], ["N", 0.1611, 0.6707, 0.574], ["N", 0.3342, 0.0057, 0.5747], ["N", 0.1652, 0.1666, 0.5755], ["N", 0.3316, 0.4999, 0.5759], ["N", 0.4915, 0.8306, 0.5769], ["N", 0.5042, 0.3433, 0.5784], ["N", 0.6666, 0.6694, 0.5758], ["N", 0.8374, 0.0054, 0.5779], ["N", 0.6685, 0.1702, 0.5768], ["N", 0.8318, 0.4969, 0.5788], ["N", 0.9962, 0.8239, 0.5762], ["N", 0.0038, 0.3347, 0.5765], ["Ga", 0.1666, 0.6683, 0.5339], ["Ga", 0.3339, 0.0004, 0.5349], ["Ga", 0.1668, 0.1666, 0.5351], ["Ga", 0.333, 0.4996, 0.5351], ["Ga", 0.4984, 0.8336, 0.5357], ["Ga", 0.5011, 0.3347, 0.5362], ["Ga", 0.6667, 0.6666, 0.5351], ["Ga", 0.8347, 0.0019, 0.536], ["Ga", 0.6671, 0.1674, 0.5362], ["Ga", 0.8318, 0.4993, 0.5359], ["Ga", 0.9999, 0.8314, 0.5355], ["Ga", 0.0005, 0.3321, 0.5353], ["N", 0.0, 0.5, 0.5219], ["N", 0.1667, 0.8333, 0.5219], ["N", 0.0, 0.0, 0.5219], ["N", 0.1667, 0.3333, 0.5219], ["N", 0.3333, 0.6667, 0.5219], ["N", 0.3333, 0.1667, 0.5219], ["N", 0.5, 0.5, 0.5219], ["N", 0.6667, 0.8333, 0.5219], ["N", 0.5, 0.0, 0.5219], ["N", 0.6667, 0.3333, 0.5219], ["N", 0.8333, 0.6667, 0.5219], ["N", 0.8333, 0.1667, 0.5219], ["Ga", 0.0, 0.5, 0.4808], ["Ga", 0.1667, 0.8333, 0.4808], ["Ga", 0.0, 0.0, 0.4808], ["Ga", 0.1667, 0.3333, 0.4808], ["Ga", 0.3333, 0.6667, 0.4808], ["Ga", 0.3333, 0.1667, 0.4808], ["Ga", 0.5, 0.5, 0.4808], ["Ga", 0.6667, 0.8333, 0.4808], ["Ga", 0.5, 0.0, 0.4808], ["Ga", 0.6667, 0.3333, 0.4808], ["Ga", 0.8333, 0.6667, 0.4808], ["Ga", 0.8333, 0.1667, 0.4808], ["N", 0.1667, 0.6667, 0.4673], ["N", 0.3333, 1.0, 0.4673], ["N", 0.1667, 0.1667, 0.4673], ["N", 0.3333, 0.5, 0.4673], ["N", 0.5, 0.8333, 0.4673], ["N", 0.5, 0.3333, 0.4673], ["N", 0.6667, 0.6667, 0.4673], ["N", 0.8333, 1.0, 0.4673], ["N", 0.6667, 0.1667, 0.4673], ["N", 0.8333, 0.5, 0.4673], ["N", 0.0, 0.8333, 0.4673], ["N", 1.0, 0.3333, 0.4673], ["Ga", 0.1667, 0.6667, 0.4262], ["Ga", 0.3333, 1.0, 0.4262], ["Ga", 0.1667, 0.1667, 0.4262], ["Ga", 0.3333, 0.5, 0.4262], ["Ga", 0.5, 0.8333, 0.4262], ["Ga", 0.5, 0.3333, 0.4262], ["Ga", 0.6667, 0.6667, 0.4262], ["Ga", 0.8333, 1.0, 0.4262], ["Ga", 0.6667, 0.1667, 0.4262], ["Ga", 0.8333, 0.5, 0.4262], ["Ga", 0.0, 0.8333, 0.4262], ["Ga", 1.0, 0.3333, 0.4262], ["N", 0.0, 0.5, 0.4127], ["N", 0.1667, 0.8333, 0.4127], ["N", 0.0, 0.0, 0.4127], ["N", 0.1667, 0.3333, 0.4127], ["N", 0.3333, 0.6667, 0.4127], ["N", 0.3333, 0.1667, 0.4127], ["N", 0.5, 0.5, 0.4127], ["N", 0.6667, 0.8333, 0.4127], ["N", 0.5, 0.0, 0.4127], ["N", 0.6667, 0.3333, 0.4127], ["N", 0.8333, 0.6667, 0.4127], ["N", 0.8333, 0.1667, 0.4127], ["Ga", 0.0, 0.5, 0.3715], ["Ga", 0.1667, 0.8333, 0.3715], ["Ga", 0.0, 0.0, 0.3715], ["Ga", 0.1667, 0.3333, 0.3715], ["Ga", 0.3333, 0.6667, 0.3715], ["Ga", 0.3333, 0.1667, 0.3715], ["Ga", 0.5, 0.5, 0.3715], ["Ga", 0.6667, 0.8333, 0.3715], ["Ga", 0.5, 0.0, 0.3715], ["Ga", 0.6667, 0.3333, 0.3715], ["Ga", 0.8333, 0.6667, 0.3715], ["Ga", 0.8333, 0.1667, 0.3715], ["N", 0.1667, 0.6667, 0.3581], ["N", 0.3333, 1.0, 0.3581], ["N", 0.1667, 0.1667, 0.3581], ["N", 0.3333, 0.5, 0.3581], ["N", 0.5, 0.8333, 0.3581], ["N", 0.5, 0.3333, 0.3581], ["N", 0.6667, 0.6667, 0.3581], ["N", 0.8333, 1.0, 0.3581], ["N", 0.6667, 0.1667, 0.3581], ["N", 0.8333, 0.5, 0.3581], ["N", 0.0, 0.8333, 0.3581], ["N", 1.0, 0.3333, 0.3581], ["H", 0.3333, 1.0, 0.3366], ["H", 0.1667, 0.1667, 0.3366], ["H", 0.3333, 0.5, 0.3366], ["H", 0.5, 0.8333, 0.3366], ["H", 0.6667, 0.6667, 0.3366], ["H", 0.6667, 0.1667, 0.3366], ["H", 0.8333, 0.5, 0.3366], ["H", 0.0, 0.8333, 0.3366], ["H", 1.0, 0.3333, 0.3366], ["Ga", 0.0003, 0.4942, 0.997], ["Ga", 0.1668, 0.8284, 0.0006], ["Ga", 0.9996, 0.0053, 0.0021], ["Ga", 0.1672, 0.3325, 0.0025], ["Ga", 0.3359, 0.6615, 0.9988], ["Ga", 0.3302, 0.1673, 0.9997], ["Ga", 0.5055, 0.4981, 0.9986], ["Ga", 0.6699, 0.8245, 0.0034], ["Ga", 0.5035, 0.9919, 0.0022], ["Ga", 0.6661, 0.3314, 0.9976], ["Ga", 0.8395, 0.6638, 0.0006], ["Ga", 0.8275, 0.153, 0.9972], ["N", 0.1667, 0.6624, 0.0126], ["N", 0.3346, 0.9978, 0.0115], ["N", 0.169, 0.1684, 0.0159], ["N", 0.3376, 0.4974, 0.0133], ["N", 0.4989, 0.8233, 0.0153], ["N", 0.4998, 0.3292, 0.0128], ["N", 0.6723, 0.6593, 0.0144], ["N", 0.8309, 0.9964, 0.0155], ["N", 0.6658, 0.1647, 0.0125], ["N", 0.8361, 0.4935, 0.0129], ["N", 0.0048, 0.8373, 0.0129], ["N", 0.9941, 0.3247, 0.0119], ["Ga", 0.1664, 0.6651, 0.054], ["Ga", 0.3335, 0.0002, 0.0541], ["Ga", 0.1674, 0.1672, 0.0557], ["Ga", 0.3348, 0.5002, 0.0544], ["Ga", 0.4994, 0.8313, 0.0554], ["Ga", 0.5005, 0.3332, 0.0538], ["Ga", 0.6672, 0.6651, 0.0549], ["Ga", 0.8332, 0.0008, 0.0553], ["Ga", 0.6676, 0.1677, 0.0538], ["Ga", 0.8338, 0.4982, 0.0538], ["Ga", 0.0004, 0.834, 0.0545], ["Ga", 0.998, 0.3317, 0.0536], ["N", 0.0, 0.5, 0.0681], ["N", 0.1667, 0.8333, 0.0681], ["N", 0.0, 0.0, 0.0681], ["N", 0.1667, 0.3333, 0.0681], ["N", 0.3333, 0.6667, 0.0681], ["N", 0.3333, 0.1667, 0.0681], ["N", 0.5, 0.5, 0.0681], ["N", 0.6667, 0.8333, 0.0681], ["N", 0.5, 0.0, 0.0681], ["N", 0.6667, 0.3333, 0.0681], ["N", 0.8333, 0.6667, 0.0681], ["N", 0.8333, 0.1667, 0.0681], ["Ga", 0.0, 0.5, 0.1092], ["Ga", 0.1667, 0.8333, 0.1092], ["Ga", 0.0, 0.0, 0.1092], ["Ga", 0.1667, 0.3333, 0.1092], ["Ga", 0.3333, 0.6667, 0.1092], ["Ga", 0.3333, 0.1667, 0.1092], ["Ga", 0.5, 0.5, 0.1092], ["Ga", 0.6667, 0.8333, 0.1092], ["Ga", 0.5, 0.0, 0.1092], ["Ga", 0.6667, 0.3333, 0.1092], ["Ga", 0.8333, 0.6667, 0.1092], ["Ga", 0.8333, 0.1667, 0.1092], ["N", 0.1667, 0.6667, 0.1227], ["N", 0.3333, 1.0, 0.1227], ["N", 0.1667, 0.1667, 0.1227], ["N", 0.3333, 0.5, 0.1227], ["N", 0.5, 0.8333, 0.1227], ["N", 0.5, 0.3333, 0.1227], ["N", 0.6667, 0.6667, 0.1227], ["N", 0.8333, 1.0, 0.1227], ["N", 0.6667, 0.1667, 0.1227], ["N", 0.8333, 0.5, 0.1227], ["N", 0.0, 0.8333, 0.1227], ["N", 1.0, 0.3333, 0.1227], ["Ga", 0.1667, 0.6667, 0.1638], ["Ga", 0.3333, 1.0, 0.1638], ["Ga", 0.1667, 0.1667, 0.1638], ["Ga", 0.3333, 0.5, 0.1638], ["Ga", 0.5, 0.8333, 0.1638], ["Ga", 0.5, 0.3333, 0.1638], ["Ga", 0.6667, 0.6667, 0.1638], ["Ga", 0.8333, 1.0, 0.1638], ["Ga", 0.6667, 0.1667, 0.1638], ["Ga", 0.8333, 0.5, 0.1638], ["Ga", 0.0, 0.8333, 0.1638], ["Ga", 1.0, 0.3333, 0.1638], ["N", 0.0, 0.5, 0.1773], ["N", 0.1667, 0.8333, 0.1773], ["N", 0.0, 0.0, 0.1773], ["N", 0.1667, 0.3333, 0.1773], ["N", 0.3333, 0.6667, 0.1773], ["N", 0.3333, 0.1667, 0.1773], ["N", 0.5, 0.5, 0.1773], ["N", 0.6667, 0.8333, 0.1773], ["N", 0.5, 0.0, 0.1773], ["N", 0.6667, 0.3333, 0.1773], ["N", 0.8333, 0.6667, 0.1773], ["N", 0.8333, 0.1667, 0.1773], ["Ga", 0.0, 0.5, 0.2185], ["Ga", 0.1667, 0.8333, 0.2185], ["Ga", 0.0, 0.0, 0.2185], ["Ga", 0.1667, 0.3333, 0.2185], ["Ga", 0.3333, 0.6667, 0.2185], ["Ga", 0.3333, 0.1667, 0.2185], ["Ga", 0.5, 0.5, 0.2185], ["Ga", 0.6667, 0.8333, 0.2185], ["Ga", 0.5, 0.0, 0.2185], ["Ga", 0.6667, 0.3333, 0.2185], ["Ga", 0.8333, 0.6667, 0.2185], ["Ga", 0.8333, 0.1667, 0.2185], ["N", 0.1667, 0.6667, 0.2319], ["N", 0.3333, 1.0, 0.2319], ["N", 0.1667, 0.1667, 0.2319], ["N", 0.3333, 0.5, 0.2319], ["N", 0.5, 0.8333, 0.2319], ["N", 0.5, 0.3333, 0.2319], ["N", 0.6667, 0.6667, 0.2319], ["N", 0.8333, 1.0, 0.2319], ["N", 0.6667, 0.1667, 0.2319], ["N", 0.8333, 0.5, 0.2319], ["N", 0.0, 0.8333, 0.2319], ["N", 1.0, 0.3333, 0.2319], ["H", 0.3333, 1.0, 0.2534], ["H", 0.1667, 0.1667, 0.2534], ["H", 0.3333, 0.5, 0.2534], ["H", 0.5, 0.8333, 0.2534], ["H", 0.6667, 0.6667, 0.2534], ["H", 0.6667, 0.1667, 0.2534], ["H", 0.8333, 0.5, 0.2534], ["H", 0.0, 0.8333, 0.2534], ["H", 1.0, 0.3333, 0.2534], ["Si", 0.1422, 0.4161, 0.6998], ["O", 0.0785, 0.5166, 0.7052], ["Ge", 0.6038, 0.4427, 0.9399], ["O", 0.8722, 0.6566, 0.8664], ["O", 0.3982, 0.3252, 0.6692], ["Si", 0.5477, 0.7278, 0.6465], ["O", 0.6712, 0.8208, 0.6253], ["Si", 0.8606, 0.7132, 0.8361], ["O", 0.7006, 0.2961, 0.6862], ["O", 0.3126, 0.6259, 0.9605], ["O", 0.186, 0.4907, 0.9121], ["Si", 0.6123, 0.4684, 0.7474], ["O", 0.3685, 0.3173, 0.8209], ["O", 0.6814, 0.8286, 0.9655], ["O", 0.2136, 0.5692, 0.7788], ["Ge", 0.2016, 0.5928, 0.8181], ["O", 0.0362, 0.5753, 0.8212], ["O", 0.6345, 0.7238, 0.6736], ["O", 0.6787, 0.3122, 0.6345], ["O", 0.0354, 0.9774, 0.8764], ["O", 0.4948, 0.0203, 0.8245], ["O", 0.8995, 0.2422, 0.6285], ["Si", 0.633, 0.7477, 0.8131], ["O", 0.2915, 0.7809, 0.8128], ["Si", 0.1475, 0.1858, 0.9518], ["O", 0.4425, 0.0792, 0.9436], ["O", 0.5474, 0.423, 0.7791], ["O", 0.7215, 0.5463, 0.913], ["Si", 0.3886, 0.9279, 0.7985], ["O", 0.4675, 0.5609, 0.6321], ["Ge", 0.6088, 0.1286, 0.6547], ["Si", 0.9355, 0.5635, 0.7958], ["Si", 0.8367, 0.5476, 0.8918], ["O", 0.3861, 0.162, 0.624], ["O", 0.0081, 0.7019, 0.7095], ["O", 0.0727, 0.9672, 0.6221], ["Si", 0.1781, 0.4945, 0.9463], ["O", 0.3492, 0.8149, 0.9116], ["O", 0.7682, 0.6101, 0.6286], ["Si", 0.4855, 0.8116, 0.8984], ["O", 0.7783, 0.5368, 0.7483], ["O", 0.2696, 0.4868, 0.6769], ["O", 0.6641, 0.3497, 0.9593], ["O", 0.7254, 0.7336, 0.8375], ["Ge", 0.8979, 0.1678, 0.6609], ["Si", 0.0982, 0.0056, 0.845], ["O", 0.0147, 0.3071, 0.7657], ["O", 0.2804, 0.1772, 0.9631], ["O", 0.9339, 0.0352, 0.6563], ["O", 0.1907, 0.729, 0.6703], ["O", 0.1829, 0.8129, 0.9579], ["O", 0.8128, 0.3166, 0.7347], ["O", 0.5369, 0.522, 0.9609], ["O", 0.0184, 0.2698, 0.687], ["O", 0.0199, 0.6811, 0.7706], ["Ge", 0.6139, 0.0041, 0.7511], ["O", 0.4347, 0.7739, 0.6531], ["O", 0.0052, 0.0793, 0.9676], ["O", 0.4891, 0.9062, 0.965], ["O", 0.575, 0.0924, 0.7254], ["Si", 0.109, 0.009, 0.9064], ["O", 0.7837, 0.3938, 0.8774], ["O", 0.942, 0.5305, 0.6615], ["Ge", 0.7665, 0.6922, 0.661], ["O", 0.2955, 0.3844, 0.7751], ["Si", 0.4285, 0.44, 0.7951], ["Si", 0.2798, 0.5332, 0.8828], ["O", 0.5477, 0.1558, 0.8892], ["O", 0.6185, 0.9046, 0.9185], ["O", 0.2658, 0.0604, 0.8466], ["Si", 0.8611, 0.2895, 0.7654], ["O", 0.5664, 0.3271, 0.7294], ["O", 0.2637, 0.0287, 0.9032], ["O", 0.4634, 0.9093, 0.771], ["O", 0.438, 0.649, 0.8935], ["O", 0.5817, 0.5931, 0.7375], ["O", 0.747, 0.1267, 0.7731], ["O", 0.6544, 0.8874, 0.7343], ["O", 0.3511, 0.057, 0.7934], ["O", 0.712, 0.7823, 0.7834], ["O", 0.1789, 0.0479, 0.6725], ["O", 0.8531, 0.4, 0.7864], ["O", 0.1247, 0.1537, 0.9185], ["Ge", 0.3551, 0.8978, 0.9425], ["O", 0.7243, 0.0886, 0.6727], ["Ge", 0.7604, 0.4379, 0.662], ["O", 0.1608, 0.4081, 0.8191], ["O", 0.5813, 0.0301, 0.6248], ["Ge", 0.9298, 0.6927, 0.7414], ["Ge", 0.7015, 0.769, 0.7469], ["O", 0.226, 0.5954, 0.6233], ["Si", 0.2776, 0.7351, 0.6427], ["O", 0.755, 0.0994, 0.9611], ["Ge", 0.0083, 0.7261, 0.9383], ["Si", 0.6588, 0.2479, 0.8649], ["Si", 0.1811, 0.425, 0.7634], ["Ge", 0.3473, 0.1515, 0.6592], ["O", 0.7145, 0.1444, 0.8526], ["O", 0.5225, 0.8902, 0.8689], ["O", 0.8886, 0.6522, 0.9644], ["O", 0.8731, 0.8152, 0.7371], ["Si", 0.6622, 0.2594, 0.7195], ["O", 0.4634, 0.3283, 0.9172], ["O", 0.2789, 0.8519, 0.6219], ["O", 0.2448, 0.6043, 0.8565], ["O", 0.7122, 0.5403, 0.6813], ["O", 0.206, 0.3062, 0.6271], ["O", 0.4546, 0.0903, 0.6727], ["Si", 0.6521, 0.9416, 0.9514], ["Ge", 0.211, 0.3124, 0.8388], ["Si", 0.0514, 0.6216, 0.6869], ["O", 0.1755, 0.3469, 0.9594], ["O", 0.9831, 0.6135, 0.9103], ["Si", 0.0346, 0.9706, 0.6547], ["O", 0.2704, 0.3857, 0.8718], ["O", 0.57, 0.2769, 0.8402], ["Si", 0.5994, 0.9856, 0.8427], ["O", 0.0385, 0.4862, 0.9592], ["O", 0.2092, 0.4171, 0.7298], ["O", 0.0153, 0.8784, 0.9267], ["O", 0.6264, 0.887, 0.8214], ["O", 0.4857, 0.5952, 0.8093], ["Ge", 0.3264, 0.4137, 0.6516], ["O", 0.0022, 0.8616, 0.8283], ["Ge", 0.4084, 0.1601, 0.8247], ["O", 0.0873, 0.1384, 0.8331], ["O", 0.9389, 0.8139, 0.6674], ["O", 0.8277, 0.6037, 0.8107], ["Ge", 0.4305, 0.1608, 0.913]]}, "structure_after_r2scan": {"lattice_angstrom": [[9.567, 5.524, 0.0], [-9.567, 5.524, 0.0], [0.0, 0.0, 47.555]], "sites_fractional": [["Ga", 0.0058, 0.504, 0.5858], ["Ga", 0.1748, 0.8441, 0.5906], ["Ga", 0.0055, 0.9987, 0.5895], ["Ga", 0.1696, 0.3348, 0.5908], ["Ga", 0.3204, 0.6629, 0.5888], ["Ga", 0.332, 0.1707, 0.5892], ["Ga", 0.5007, 0.5127, 0.5899], ["Ga", 0.6661, 0.8408, 0.588], ["Ga", 0.4938, 0.0026, 0.5918], ["Ga", 0.665, 0.3319, 0.5927], ["Ga", 0.829, 0.667, 0.5914], ["Ga", 0.835, 0.1732, 0.5927], ["N", 0.1622, 0.6724, 0.5743], ["N", 0.336, 0.0079, 0.575], ["N", 0.1665, 0.1687, 0.5757], ["N", 0.3326, 0.5024, 0.5761], ["N", 0.4927, 0.8327, 0.5772], ["N", 0.5051, 0.3454, 0.5784], ["N", 0.6673, 0.6716, 0.576], ["N", 0.8391, 0.0075, 0.578], ["N", 0.6699, 0.173, 0.5769], ["N", 0.833, 0.4993, 0.5788], ["N", 0.9977, 0.8264, 0.5765], ["N", 0.0052, 0.3374, 0.5766], ["Ga", 0.1667, 0.6685, 0.5343], ["Ga", 0.334, 0.0005, 0.5351], ["Ga", 0.1669, 0.1668, 0.5353], ["Ga", 0.3331, 0.4997, 0.5353], ["Ga", 0.4984, 0.8337, 0.5359], ["Ga", 0.5012, 0.3349, 0.5363], ["Ga", 0.6667, 0.6667, 0.5353], ["Ga", 0.8349, 0.0021, 0.5361], ["Ga", 0.6672, 0.1675, 0.5363], ["Ga", 0.8319, 0.4995, 0.536], ["Ga", 0.9999, 0.8315, 0.5357], ["Ga", 0.0006, 0.3323, 0.5354], ["N", 0.0, 0.5, 0.5219], ["N", 0.1667, 0.8333, 0.5219], ["N", 0.0, 0.0, 0.5219], ["N", 0.1667, 0.3333, 0.5219], ["N", 0.3333, 0.6667, 0.5219], ["N", 0.3333, 0.1667, 0.5219], ["N", 0.5, 0.5, 0.5219], ["N", 0.6667, 0.8333, 0.5219], ["N", 0.5, 0.0, 0.5219], ["N", 0.6667, 0.3333, 0.5219], ["N", 0.8333, 0.6667, 0.5219], ["N", 0.8333, 0.1667, 0.5219], ["Ga", 0.0, 0.5, 0.4808], ["Ga", 0.1667, 0.8333, 0.4808], ["Ga", 0.0, 0.0, 0.4808], ["Ga", 0.1667, 0.3333, 0.4808], ["Ga", 0.3333, 0.6667, 0.4808], ["Ga", 0.3333, 0.1667, 0.4808], ["Ga", 0.5, 0.5, 0.4808], ["Ga", 0.6667, 0.8333, 0.4808], ["Ga", 0.5, 0.0, 0.4808], ["Ga", 0.6667, 0.3333, 0.4808], ["Ga", 0.8333, 0.6667, 0.4808], ["Ga", 0.8333, 0.1667, 0.4808], ["N", 0.1667, 0.6667, 0.4673], ["N", 0.3333, 1.0, 0.4673], ["N", 0.1667, 0.1667, 0.4673], ["N", 0.3333, 0.5, 0.4673], ["N", 0.5, 0.8333, 0.4673], ["N", 0.5, 0.3333, 0.4673], ["N", 0.6667, 0.6667, 0.4673], ["N", 0.8333, 1.0, 0.4673], ["N", 0.6667, 0.1667, 0.4673], ["N", 0.8333, 0.5, 0.4673], ["N", 0.0, 0.8333, 0.4673], ["N", 1.0, 0.3333, 0.4673], ["Ga", 0.1667, 0.6667, 0.4262], ["Ga", 0.3333, 1.0, 0.4262], ["Ga", 0.1667, 0.1667, 0.4262], ["Ga", 0.3333, 0.5, 0.4262], ["Ga", 0.5, 0.8333, 0.4262], ["Ga", 0.5, 0.3333, 0.4262], ["Ga", 0.6667, 0.6667, 0.4262], ["Ga", 0.8333, 1.0, 0.4262], ["Ga", 0.6667, 0.1667, 0.4262], ["Ga", 0.8333, 0.5, 0.4262], ["Ga", 0.0, 0.8333, 0.4262], ["Ga", 1.0, 0.3333, 0.4262], ["N", 0.0, 0.5, 0.4127], ["N", 0.1667, 0.8333, 0.4127], ["N", 0.0, 0.0, 0.4127], ["N", 0.1667, 0.3333, 0.4127], ["N", 0.3333, 0.6667, 0.4127], ["N", 0.3333, 0.1667, 0.4127], ["N", 0.5, 0.5, 0.4127], ["N", 0.6667, 0.8333, 0.4127], ["N", 0.5, 0.0, 0.4127], ["N", 0.6667, 0.3333, 0.4127], ["N", 0.8333, 0.6667, 0.4127], ["N", 0.8333, 0.1667, 0.4127], ["Ga", 0.0, 0.5, 0.3715], ["Ga", 0.1667, 0.8333, 0.3715], ["Ga", 0.0, 0.0, 0.3715], ["Ga", 0.1667, 0.3333, 0.3715], ["Ga", 0.3333, 0.6667, 0.3715], ["Ga", 0.3333, 0.1667, 0.3715], ["Ga", 0.5, 0.5, 0.3715], ["Ga", 0.6667, 0.8333, 0.3715], ["Ga", 0.5, 0.0, 0.3715], ["Ga", 0.6667, 0.3333, 0.3715], ["Ga", 0.8333, 0.6667, 0.3715], ["Ga", 0.8333, 0.1667, 0.3715], ["N", 0.1667, 0.6667, 0.3581], ["N", 0.3333, 1.0, 0.3581], ["N", 0.1667, 0.1667, 0.3581], ["N", 0.3333, 0.5, 0.3581], ["N", 0.5, 0.8333, 0.3581], ["N", 0.5, 0.3333, 0.3581], ["N", 0.6667, 0.6667, 0.3581], ["N", 0.8333, 1.0, 0.3581], ["N", 0.6667, 0.1667, 0.3581], ["N", 0.8333, 0.5, 0.3581], ["N", 0.0, 0.8333, 0.3581], ["N", 1.0, 0.3333, 0.3581], ["H", 0.3333, 1.0, 0.3366], ["H", 0.1667, 0.1667, 0.3366], ["H", 0.3333, 0.5, 0.3366], ["H", 0.5, 0.8333, 0.3366], ["H", 0.6667, 0.6667, 0.3366], ["H", 0.6667, 0.1667, 0.3366], ["H", 0.8333, 0.5, 0.3366], ["H", 0.0, 0.8333, 0.3366], ["H", 1.0, 0.3333, 0.3366], ["Ga", 0.9985, 0.4942, 0.9973], ["Ga", 0.1649, 0.828, 0.0007], ["Ga", 0.9979, 0.0057, 0.0022], ["Ga", 0.1657, 0.3325, 0.0026], ["Ga", 0.3338, 0.6614, 0.999], ["Ga", 0.3284, 0.1673, 0.9996], ["Ga", 0.5039, 0.4978, 0.9988], ["Ga", 0.6682, 0.8247, 0.0032], ["Ga", 0.5021, 0.9921, 0.0023], ["Ga", 0.6644, 0.3314, 0.9977], ["Ga", 0.8377, 0.6638, 0.0006], ["Ga", 0.8258, 0.1529, 0.9974], ["N", 0.1651, 0.6624, 0.0128], ["N", 0.333, 0.9977, 0.0114], ["N", 0.1675, 0.1687, 0.0159], ["N", 0.3361, 0.4974, 0.0133], ["N", 0.4975, 0.8236, 0.0152], ["N", 0.4979, 0.3288, 0.0129], ["N", 0.6707, 0.6596, 0.0144], ["N", 0.8293, 0.9963, 0.0155], ["N", 0.6644, 0.1648, 0.0125], ["N", 0.8343, 0.4937, 0.013], ["N", 0.0033, 0.8374, 0.0128], ["N", 0.9929, 0.3246, 0.012], ["Ga", 0.1663, 0.6651, 0.0541], ["Ga", 0.3334, 0.0003, 0.0541], ["Ga", 0.1672, 0.1673, 0.0557], ["Ga", 0.3348, 0.5003, 0.0544], ["Ga", 0.4993, 0.8312, 0.0554], ["Ga", 0.5003, 0.3332, 0.0539], ["Ga", 0.6672, 0.6651, 0.0549], ["Ga", 0.833, 0.0008, 0.0554], ["Ga", 0.6675, 0.1678, 0.0539], ["Ga", 0.8336, 0.4982, 0.0539], ["Ga", 0.0002, 0.834, 0.0545], ["Ga", 0.9978, 0.3317, 0.0537], ["N", 0.0, 0.5, 0.0681], ["N", 0.1667, 0.8333, 0.0681], ["N", 0.0, 0.0, 0.0681], ["N", 0.1667, 0.3333, 0.0681], ["N", 0.3333, 0.6667, 0.0681], ["N", 0.3333, 0.1667, 0.0681], ["N", 0.5, 0.5, 0.0681], ["N", 0.6667, 0.8333, 0.0681], ["N", 0.5, 0.0, 0.0681], ["N", 0.6667, 0.3333, 0.0681], ["N", 0.8333, 0.6667, 0.0681], ["N", 0.8333, 0.1667, 0.0681], ["Ga", 0.0, 0.5, 0.1092], ["Ga", 0.1667, 0.8333, 0.1092], ["Ga", 0.0, 0.0, 0.1092], ["Ga", 0.1667, 0.3333, 0.1092], ["Ga", 0.3333, 0.6667, 0.1092], ["Ga", 0.3333, 0.1667, 0.1092], ["Ga", 0.5, 0.5, 0.1092], ["Ga", 0.6667, 0.8333, 0.1092], ["Ga", 0.5, 0.0, 0.1092], ["Ga", 0.6667, 0.3333, 0.1092], ["Ga", 0.8333, 0.6667, 0.1092], ["Ga", 0.8333, 0.1667, 0.1092], ["N", 0.1667, 0.6667, 0.1227], ["N", 0.3333, 1.0, 0.1227], ["N", 0.1667, 0.1667, 0.1227], ["N", 0.3333, 0.5, 0.1227], ["N", 0.5, 0.8333, 0.1227], ["N", 0.5, 0.3333, 0.1227], ["N", 0.6667, 0.6667, 0.1227], ["N", 0.8333, 1.0, 0.1227], ["N", 0.6667, 0.1667, 0.1227], ["N", 0.8333, 0.5, 0.1227], ["N", 0.0, 0.8333, 0.1227], ["N", 1.0, 0.3333, 0.1227], ["Ga", 0.1667, 0.6667, 0.1638], ["Ga", 0.3333, 1.0, 0.1638], ["Ga", 0.1667, 0.1667, 0.1638], ["Ga", 0.3333, 0.5, 0.1638], ["Ga", 0.5, 0.8333, 0.1638], ["Ga", 0.5, 0.3333, 0.1638], ["Ga", 0.6667, 0.6667, 0.1638], ["Ga", 0.8333, 1.0, 0.1638], ["Ga", 0.6667, 0.1667, 0.1638], ["Ga", 0.8333, 0.5, 0.1638], ["Ga", 0.0, 0.8333, 0.1638], ["Ga", 1.0, 0.3333, 0.1638], ["N", 0.0, 0.5, 0.1773], ["N", 0.1667, 0.8333, 0.1773], ["N", 0.0, 0.0, 0.1773], ["N", 0.1667, 0.3333, 0.1773], ["N", 0.3333, 0.6667, 0.1773], ["N", 0.3333, 0.1667, 0.1773], ["N", 0.5, 0.5, 0.1773], ["N", 0.6667, 0.8333, 0.1773], ["N", 0.5, 0.0, 0.1773], ["N", 0.6667, 0.3333, 0.1773], ["N", 0.8333, 0.6667, 0.1773], ["N", 0.8333, 0.1667, 0.1773], ["Ga", 0.0, 0.5, 0.2185], ["Ga", 0.1667, 0.8333, 0.2185], ["Ga", 0.0, 0.0, 0.2185], ["Ga", 0.1667, 0.3333, 0.2185], ["Ga", 0.3333, 0.6667, 0.2185], ["Ga", 0.3333, 0.1667, 0.2185], ["Ga", 0.5, 0.5, 0.2185], ["Ga", 0.6667, 0.8333, 0.2185], ["Ga", 0.5, 0.0, 0.2185], ["Ga", 0.6667, 0.3333, 0.2185], ["Ga", 0.8333, 0.6667, 0.2185], ["Ga", 0.8333, 0.1667, 0.2185], ["N", 0.1667, 0.6667, 0.2319], ["N", 0.3333, 1.0, 0.2319], ["N", 0.1667, 0.1667, 0.2319], ["N", 0.3333, 0.5, 0.2319], ["N", 0.5, 0.8333, 0.2319], ["N", 0.5, 0.3333, 0.2319], ["N", 0.6667, 0.6667, 0.2319], ["N", 0.8333, 1.0, 0.2319], ["N", 0.6667, 0.1667, 0.2319], ["N", 0.8333, 0.5, 0.2319], ["N", 0.0, 0.8333, 0.2319], ["N", 1.0, 0.3333, 0.2319], ["H", 0.3333, 1.0, 0.2534], ["H", 0.1667, 0.1667, 0.2534], ["H", 0.3333, 0.5, 0.2534], ["H", 0.5, 0.8333, 0.2534], ["H", 0.6667, 0.6667, 0.2534], ["H", 0.6667, 0.1667, 0.2534], ["H", 0.8333, 0.5, 0.2534], ["H", 0.0, 0.8333, 0.2534], ["H", 1.0, 0.3333, 0.2534], ["Si", 0.1445, 0.4227, 0.7001], ["O", 0.0816, 0.5236, 0.7057], ["Ge", 0.6026, 0.4434, 0.9399], ["O", 0.8702, 0.6584, 0.8665], ["O", 0.401, 0.3323, 0.6693], ["Si", 0.5512, 0.7342, 0.647], ["O", 0.674, 0.8264, 0.6256], ["Si", 0.8588, 0.7158, 0.8363], ["O", 0.7036, 0.3027, 0.6865], ["O", 0.3088, 0.626, 0.9607], ["O", 0.1827, 0.4911, 0.9122], ["Si", 0.6137, 0.4746, 0.7474], ["O", 0.368, 0.3206, 0.821], ["O", 0.6783, 0.8282, 0.9653], ["O", 0.2139, 0.5729, 0.7792], ["Ge", 0.2008, 0.5959, 0.8184], ["O", 0.036, 0.5793, 0.8215], ["O", 0.6384, 0.7307, 0.6741], ["O", 0.683, 0.3193, 0.6347], ["O", 0.0324, 0.9797, 0.8765], ["O", 0.4933, 0.0222, 0.8249], ["O", 0.9026, 0.2454, 0.6283], ["Si", 0.6322, 0.7507, 0.8131], ["O", 0.2913, 0.7838, 0.813], ["Si", 0.1444, 0.1867, 0.9519], ["O", 0.4385, 0.0789, 0.9437], ["O", 0.5481, 0.4277, 0.7791], ["O", 0.7201, 0.5479, 0.9132], ["Si", 0.3881, 0.9307, 0.7987], ["O", 0.4705, 0.5672, 0.6326], ["Ge", 0.6117, 0.1356, 0.6548], ["Si", 0.9357, 0.5679, 0.7961], ["Si", 0.8346, 0.549, 0.8919], ["O", 0.3883, 0.1673, 0.6244], ["O", 0.0115, 0.709, 0.71], ["O", 0.0748, 0.973, 0.6228], ["Si", 0.1745, 0.4947, 0.9464], ["O", 0.3464, 0.8157, 0.9115], ["O", 0.7723, 0.6175, 0.6291], ["Si", 0.4826, 0.8121, 0.8984], ["O", 0.7797, 0.5431, 0.7485], ["O", 0.2722, 0.4936, 0.6773], ["O", 0.6618, 0.3494, 0.9594], ["O", 0.7238, 0.7363, 0.8377], ["Ge", 0.9012, 0.1744, 0.6611], ["Si", 0.0962, 0.0085, 0.8452], ["O", 0.0151, 0.3115, 0.7661], ["O", 0.2774, 0.1781, 0.9631], ["O", 0.9364, 0.0412, 0.6569], ["O", 0.1949, 0.7361, 0.6709], ["O", 0.1798, 0.8135, 0.9578], ["O", 0.8143, 0.322, 0.735], ["O", 0.535, 0.5215, 0.9611], ["O", 0.0211, 0.2767, 0.6872], ["O", 0.0203, 0.6866, 0.7711], ["Ge", 0.6145, 0.0099, 0.7514], ["O", 0.4385, 0.7804, 0.6536], ["O", 0.0026, 0.0798, 0.9677], ["O", 0.4863, 0.9061, 0.9651], ["O", 0.5765, 0.0985, 0.7256], ["Si", 0.1056, 0.0108, 0.9066], ["O", 0.7816, 0.3948, 0.8778], ["O", 0.9461, 0.5379, 0.6621], ["Ge", 0.7703, 0.6991, 0.6615], ["O", 0.2958, 0.3882, 0.7753], ["Si", 0.4287, 0.4435, 0.7952], ["Si", 0.2771, 0.534, 0.883], ["O", 0.5451, 0.1564, 0.8896], ["O", 0.6154, 0.9053, 0.9185], ["O", 0.2636, 0.063, 0.8471], ["Si", 0.8617, 0.2942, 0.7657], ["O", 0.5685, 0.3335, 0.7294], ["O", 0.2602, 0.0302, 0.9034], ["O", 0.4642, 0.9139, 0.7713], ["O", 0.4353, 0.6495, 0.8938], ["O", 0.5827, 0.5992, 0.7375], ["O", 0.7469, 0.1318, 0.7735], ["O", 0.6562, 0.8938, 0.7347], ["O", 0.3499, 0.0596, 0.7939], ["O", 0.7121, 0.7861, 0.7835], ["O", 0.1821, 0.0551, 0.673], ["O", 0.8537, 0.4047, 0.7867], ["O", 0.1212, 0.1551, 0.9186], ["Ge", 0.3524, 0.8976, 0.9425], ["O", 0.7278, 0.0964, 0.673], ["Ge", 0.7642, 0.4447, 0.6624], ["O", 0.1591, 0.4109, 0.8193], ["O", 0.5824, 0.0342, 0.6254], ["Ge", 0.9316, 0.699, 0.7418], ["Ge", 0.703, 0.7746, 0.7471], ["O", 0.229, 0.6006, 0.6241], ["Si", 0.2812, 0.7412, 0.6433], ["O", 0.753, 0.099, 0.9613], ["Ge", 0.005, 0.7273, 0.9383], ["Si", 0.6567, 0.2486, 0.8655], ["Si", 0.1814, 0.4292, 0.7637], ["Ge", 0.3501, 0.1584, 0.6595], ["O", 0.7126, 0.1453, 0.8531], ["O", 0.5201, 0.8908, 0.869], ["O", 0.8855, 0.6532, 0.9643], ["O", 0.8749, 0.8215, 0.7376], ["Si", 0.6642, 0.2655, 0.7197], ["O", 0.4616, 0.3294, 0.9173], ["O", 0.2812, 0.8564, 0.6223], ["O", 0.2433, 0.6059, 0.8568], ["O", 0.7169, 0.5474, 0.6818], ["O", 0.2076, 0.3122, 0.6275], ["O", 0.4585, 0.099, 0.6731], ["Si", 0.6493, 0.9417, 0.9514], ["Ge", 0.2101, 0.3155, 0.8388], ["Si", 0.0555, 0.6293, 0.6875], ["O", 0.1722, 0.3475, 0.9596], ["O", 0.9813, 0.6153, 0.9104], ["Si", 0.0377, 0.9773, 0.6553], ["O", 0.2688, 0.3872, 0.872], ["O", 0.5676, 0.2779, 0.8409], ["Si", 0.5978, 0.9872, 0.8429], ["O", 0.0353, 0.4869, 0.9593], ["O", 0.2102, 0.4223, 0.7301], ["O", 0.0118, 0.8798, 0.9268], ["O", 0.6252, 0.8896, 0.8215], ["O", 0.4851, 0.5984, 0.8094], ["Ge", 0.3282, 0.4204, 0.6519], ["O", 0.0002, 0.8643, 0.8286], ["Ge", 0.4065, 0.1625, 0.8252], ["O", 0.0858, 0.1414, 0.8333], ["O", 0.9425, 0.8209, 0.6681], ["O", 0.8268, 0.6069, 0.8109], ["Ge", 0.4273, 0.1614, 0.9132]]}, "definitions": "The barrier for holes is the channel's valence edge less the insulator's, and that for electrons is the insulator's conduction edge less the channel's. By our own rule, the glass's valence edge passes over one filled level for every 20 anions, which in oxides usually puts it 0.2 to 0.7 eV under the highest, and with nitrogen can put it further. Its conduction edge passes over up to as many empty levels that are spread over fewer than ten atoms.", "run_times": ["r²SCAN and HSE06 on the channel's crystal (4 atoms): 11 s on 16 vCPUs (Intel Xeon).", "melt, quench and vibrations of the glass with PET-MAD, 6 runs (114 atoms): 1,279 to 2,424 s each on 4 vCPUs (AMD EPYC, Intel Xeon).", "r²SCAN relaxation of the glass in the DFT code, 6 runs (114 atoms): 92 to 279 s each on 16 vCPUs (AMD EPYC, Intel Xeon).", "levels of the glass in the DFT code, once with HSE06 and twice with dielectric-dependent PBE0, 6 runs (114 atoms): 265 to 495 s each on 16 vCPUs (AMD EPYC, Intel Xeon).", "melt and quench of the insulator on the channel with PET-MAD, 10 runs (297 atoms): 797 to 2,267 s each on 16 vCPUs (AMD EPYC, Intel Xeon).", "r²SCAN relaxation of the stack in the DFT code, 10 runs (387 atoms): 276 to 1,215 s each on 16 vCPUs (AMD EPYC, Intel Xeon)."]}